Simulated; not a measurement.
{"property": "hyperfine couplings of a paramagnetic defect, as ESR and ENDOR would see them", "host": "4H-SiC", "formula": "SiC", "defect": "Cl on a site of C next to Sc on a site of Si", "symbol": "Cl_C–Sc_Si", "charge": 1, "spin_S": "1/2", "lies_on": "the quasi-cubic site of C and the quasi-cubic site of Si", "method": "Every coupling is calculated by DFT, and not measured, in the plane-wave PAW program VASP 6.6.1 (a patched build), with the tensors as in Szász, Hornos, Marsman and Gali (Phys. Rev. B 88, 075202). Each is under its method's name: the screened hybrid HSE06; DD-PBE0, an unscreened hybrid with a share of 1/ε∞ = 0.151 of exact exchange (with ε∞ from r²SCAN in our DFT code); the meta-GGA r²SCAN; or the GGA PBEsol. With less exact exchange a trapped carrier tends to spread further. The cell has 160 sites, on r²SCAN's lattice from our DFT code, with the Γ point alone, a cutoff of 400 eV and the PAW files C, Cl_GW, Sc_sv and Si_GW. The starting structure and the spin came from an earlier search over sites, shapes and spins, in r²SCAN and HSE06 in our DFT code. HSE06 relaxed it at that spin, aiming at forces under 0.05 eV/Å. Each method was then made self-consistent at that one structure and spin, from HSE06's orbitals. To show the one k-point's error, which is probably smaller in the hybrids, PBEsol was also run on a 2×2×2 Monkhorst–Pack mesh. The contact term includes VASP's perturbative term for the core's polarisation at C and Sc, which VASP finds with a GGA's potential in every method. It leaves out the frozen core's polarisation at Cl and Si. The calculation is scalar-relativistic, with no spin–orbit coupling, and so has no g shift and no orbital term. It has no vibrations either. Nuclear spins, moments and abundances are from EasySpin's table, after Stone (IAEA INDC(NDS)-0658 and 0650).", "lab_check": "For nuclei other than transition-metal guests' own, the method passed its check against 73 measured couplings of 45 centres: HSE06's median error in a coupling's size was 7%, with 65 within 30%. DD-PBE0's was 7%, r²SCAN's 10% and PBEsol's 19%. HSE06's median error in 16 measured quadrupole couplings' sizes was 8%, and 58 of 71 centres had the point group of their source's model. Signs weren't checked, and many of the measured values were read from abstracts or from others' tables. Another 8 measured centres have no finished calculation.", "known_error": "In tests in HSE06 on a few centres, the largest coupling of the atom with the most spin changed by up to 7% in a cell twice as large (5 centres, in SiC, AlN, Si₃N₄ and HfO₂), by up to 3% with a higher cutoff and finer grids (9 centres), and by under 1% when relaxed further (10). In the first two of those tests, weaker couplings changed by up to 11% and 6%. All of those were at the Γ point. For five more centres in smaller cells of InGaZnO₄, In₂O₃ and ZnO, three of them at a mean-value point, the higher cutoff and finer grids changed none by over 4%. In narrower gaps the spin reaches further, and the errors are larger: for Se⁺ in Si, in PBEsol, 512 sites on a mesh changed the nearest Si's coupling by about 20%, and a weaker one by over a factor of two. Each PAW file was tested on a few small radicals or free ions, against all-electron X2C in PySCF in the same functional, with the coupling's operator by our own code. Each isotope below has VASP's error in a for the worst test with s-like spin, and for the worst with pure p or d spin, whose a comes from polarisation alone, where there was such a test. Those errors are percentages of the all-electron HSE06 value, and a positive one lies on the side away from zero. With p or d spin, much of r²SCAN's and PBEsol's difference from HSE06 in a is this error in the core's treatment, so b and the atoms' spins compare the functionals more fairly. The field gradients weren't tested in that way. Quadrupole couplings of B, Zn, Ga, Ge and In may be somewhat off. Searching 61 defects again, with three times the random moves, found a lower state at 7 of their 183 stable charges (4%).", "definitions": "Couplings are for H = S·A·I, with the state's whole spin S, and include the sign of the isotope's magnetic moment. The isotropic part a is the contact term. The axial part b is half of the dipolar principal value of largest size, so an axial tensor has a + 2b along its axis and a − b across it. At g = 2, 28.0 MHz splits a line by 1 mT. Vzz is the electric field gradient's principal value of largest size, and η is |Vxx − Vyy|/|Vzz|. In the methods other than HSE06, b and Vzz are from the principal values whose axes lie nearest to HSE06's. An atom's spin is the net spin, in electrons, of all the space that is nearer to it than to any other atom, so a vacancy's is shared among its neighbours. The parts by angular momentum are those within its PAW sphere, which misses much of a diffuse orbital and can take in some of a neighbour's. Places are in Å from the defect's middle. They and the axes are in the Cartesian frame of the primitive cell below. A small v is a vacancy.", "structure_in_HSE06": {"in_words": "One Cl lies on a 4-fold site of C, with 3 Si at 2.24 to 2.53 Å and 1 Sc at 2.49 Å. One Sc lies 0.66 Å from a 4-fold site of Si, with 4 C at 2.06 to 2.36 Å and 1 Cl at 2.49 Å. Those two atoms are 2.49 Å apart.", "atoms_as_element_x_y_z_spin": ["Cl 0.00 0.00 1.24 0.02", "Sc 0.00 0.00 -1.24 0.00", "C 0.00 -2.06 -1.28 0.00", "C -1.79 1.02 -1.28 0.00", "C 1.80 1.03 -1.28 0.00", "Si -1.82 -1.05 2.02 0.02", "Si 0.00 2.10 2.02 0.02", "C 0.00 0.00 -3.61 0.00", "Si 2.06 -1.19 2.12 0.36"]}, "spin_on_all_atoms_by_element": {"HSE06": {"C": 0.25, "Cl": 0.02, "Sc": 0.0, "Si": 0.72}, "DD-PBE0": {"C": 0.25, "Cl": 0.02, "Sc": 0.0, "Si": 0.72}, "r²SCAN": {"C": 0.24, "Cl": 0.02, "Sc": 0.0, "Si": 0.73}, "PBEsol": {"C": 0.27, "Cl": 0.02, "Sc": 0.0, "Si": 0.7}, "PBEsol on the mesh": {"C": 0.29, "Cl": 0.02, "Sc": 0.0, "Si": 0.68}}, "isotopes": {"³⁵Cl": {"I": "3/2", "γ/2π_MHz/T": 4.177, "Q_barn": -0.0817, "natural_abundance_percent": 75.78, "tests_on_radicals": {"with s-like spin": {"all_electron_a_in_HSE06_MHz": 75.1, "VASP's_error_percent": {"HSE06": 2, "r²SCAN": -10, "PBEsol": 9}}, "with pure p spin": {"all_electron_a_in_HSE06_MHz": -17.0, "VASP's_error_percent": {"HSE06": -28, "r²SCAN": 82, "PBEsol": -97}}, "VASP's_error_in_b_in_HSE06_percent": 0}}, "⁴⁵Sc": {"I": "7/2", "γ/2π_MHz/T": 10.359, "Q_barn": -0.22, "natural_abundance_percent": 100.0, "tests_on_radicals": {"with pure d spin": {"all_electron_a_in_HSE06_MHz": -230, "VASP's_error_percent": {"HSE06": 3, "r²SCAN": -24, "PBEsol": 4}}, "with s-like spin": {"all_electron_a_in_HSE06_MHz": 1569, "VASP's_error_percent": {"HSE06": -4, "r²SCAN": 1, "PBEsol": -4}}, "VASP's_error_in_b_in_HSE06_percent": 13}}, "²⁹Si": {"I": "1/2", "γ/2π_MHz/T": -8.465, "natural_abundance_percent": 4.6832, "tests_on_radicals": {"with s-like spin": {"all_electron_a_in_HSE06_MHz": -416, "VASP's_error_percent": {"HSE06": 1, "r²SCAN": -5, "PBEsol": 2}}, "with pure p spin": {"all_electron_a_in_HSE06_MHz": -145, "VASP's_error_percent": {"HSE06": 3, "r²SCAN": -15, "PBEsol": 8}}, "VASP's_error_in_b_in_HSE06_percent": -1}}, "¹³C": {"I": "1/2", "γ/2π_MHz/T": 10.708, "natural_abundance_percent": 1.07, "tests_on_radicals": {"with s-like spin": {"all_electron_a_in_HSE06_MHz": 288, "VASP's_error_percent": {"HSE06": 1, "r²SCAN": 9, "PBEsol": 5}}, "with pure p spin": {"all_electron_a_in_HSE06_MHz": 83.2, "VASP's_error_percent": {"HSE06": 5, "r²SCAN": 40, "PBEsol": 19}}, "VASP's_error_in_b_in_HSE06_percent": 3}}}, "about_the_shells": "No symmetry was imposed on the runs. The approximate point group has those of the crystal's operations that keep the nearby atoms within 0.07 Å (0.2 Å in a flexible network, if its bonds match), and the main spins and their couplings within 15%, in HSE06 or on a mesh if one was run. Spins and tensors are averaged over it, since the supercell and its k-point often have less symmetry than the defect. Where they split like nuclei by more than that, the group found is too low. A shell is the nuclei of one element that lie about as far from the defect's middle and whose principal values match within about 5% of the largest, by symmetry or by chance. Its values are their mean, and its place, neighbours and axis are those of one of them. Only the defect's own atoms, those with the most spin and the most strongly coupled are given, and none that lies nearly as close to the defect's image in the next cell. The values are for one frozen structure, whose spin can be gathered on fewer atoms than ESR finds. A real centre that hops or tunnels between like distortions shows their average, and one on another of the host's sites may differ.", "approximate_point_group": "Cs", "shells": [{"nucleus": "³⁵Cl", "count": 1, "role": "the defect's own", "place_Å": "0.00 0.00 1.24", "from_the_nearest_atom_with_the_most_spin_Å": 2.53, "neighbours": "3 Si at 2.24 to 2.53 Å and 1 Sc at 2.49 Å", "spin_on_each_atom": {"HSE06": 0.024, "DD-PBE0": 0.024, "r²SCAN": 0.023, "PBEsol": 0.024, "PBEsol on the mesh": 0.024}, "spin_in_its_sphere_in_HSE06": {"s": 0.008, "p": 0.004, "d": 0.003}, "isotropic_a_MHz": {"HSE06": 81.3, "DD-PBE0": 85.4, "r²SCAN": 79.4, "PBEsol": 95.5, "PBEsol on the mesh": 89.8}, "axial_b_MHz": {"HSE06": 1.53, "DD-PBE0": 1.5, "r²SCAN": 1.43, "PBEsol": 1.43, "PBEsol on the mesh": 1.5}, "principal_values_in_HSE06_MHz": [84.3, 80.0, 79.5], "axis_of_b_in_HSE06": "0.52 -0.30 0.80", "quadrupole_coupling_eQVzz/h_MHz": {"HSE06": 15.8, "DD-PBE0": 15.6, "r²SCAN": 15.6, "PBEsol": 14.7, "PBEsol on the mesh": 15.0}, "η_in_HSE06": 0.91}, {"nucleus": "⁴⁵Sc", "count": 1, "role": "the defect's own", "place_Å": "0.00 0.00 -1.24", "from_the_nearest_atom_with_the_most_spin_Å": 4.11, "neighbours": "4 C at 2.06 to 2.36 Å and 1 Cl at 2.49 Å", "spin_on_each_atom": {"HSE06": 0.002, "DD-PBE0": 0.003, "r²SCAN": 0.002, "PBEsol": 0.004, "PBEsol on the mesh": 0.004}, "spin_in_its_sphere_in_HSE06": {"d": 0.002}, "isotropic_a_MHz": {"HSE06": 0.12, "DD-PBE0": 0.34, "r²SCAN": 0.64, "PBEsol": 1.23, "PBEsol on the mesh": 0.15}, "core's_part_of_a_in_HSE06_MHz": -0.28, "axial_b_MHz": {"HSE06": 0.5, "DD-PBE0": 0.54, "r²SCAN": 0.49, "PBEsol": 0.65, "PBEsol on the mesh": 0.65}, "principal_values_in_HSE06_MHz": [1.13, -0.38, -0.37], "axis_of_b_in_HSE06": "0.35 -0.20 0.92", "quadrupole_coupling_eQVzz/h_MHz": {"HSE06": -44.1, "DD-PBE0": -43.9, "r²SCAN": -42.4, "PBEsol": -43.5, "PBEsol on the mesh": -44.2}, "η_in_HSE06": 0.0}, {"nucleus": "²⁹Si", "count": 1, "role": "the one with the most spin in HSE06", "place_Å": "2.06 -1.18 2.12", "neighbours": "3 C at 1.83 to 1.84 Å, 1 Cl at 2.53 Å and 2 Si at 2.60 to 2.61 Å", "spin_on_each_atom": {"HSE06": 0.358, "DD-PBE0": 0.341, "r²SCAN": 0.358, "PBEsol": 0.288, "PBEsol on the mesh": 0.286}, "spin_in_its_sphere_in_HSE06": {"s": 0.017, "p": 0.155, "d": 0.011}, "isotropic_a_MHz": {"HSE06": -133, "DD-PBE0": -119, "r²SCAN": -160, "PBEsol": -96.7, "PBEsol on the mesh": -106}, "axial_b_MHz": {"HSE06": -52.6, "DD-PBE0": -50.4, "r²SCAN": -51.6, "PBEsol": -43.7, "PBEsol on the mesh": -42.8}, "principal_values_in_HSE06_MHz": [-238, -80.2, -79.9], "axis_of_b_in_HSE06": "0.82 -0.47 0.33"}, {"nucleus": "²⁹Si", "count": 1, "place_Å": "0.01 -0.01 4.44", "from_the_nearest_atom_with_the_most_spin_Å": 3.31, "neighbours": "4 C at 1.88 to 1.90 Å", "spin_on_each_atom": {"HSE06": 0.019, "DD-PBE0": 0.019, "r²SCAN": 0.02, "PBEsol": 0.018, "PBEsol on the mesh": 0.017}, "spin_in_its_sphere_in_HSE06": {"s": 0.009, "p": 0.007}, "isotropic_a_MHz": {"HSE06": -82.2, "DD-PBE0": -85.5, "r²SCAN": -84.3, "PBEsol": -91.3, "PBEsol on the mesh": -79.5}, "axial_b_MHz": {"HSE06": -2.14, "DD-PBE0": -1.98, "r²SCAN": -2.07, "PBEsol": -1.6, "PBEsol on the mesh": -1.6}, "principal_values_in_HSE06_MHz": [-86.5, -80.2, -80.0], "axis_of_b_in_HSE06": "0.78 -0.45 -0.44"}, {"nucleus": "¹³C", "count": 2, "place_Å": "6.18 -0.01 1.31", "from_the_nearest_atom_with_the_most_spin_Å": 4.37, "neighbours": "4 Si at 1.87 to 1.89 Å", "spin_on_each_atom": {"HSE06": 0.016, "DD-PBE0": 0.016, "r²SCAN": 0.016, "PBEsol": 0.015, "PBEsol on the mesh": 0.018}, "spin_in_its_sphere_in_HSE06": {"s": 0.005, "p": 0.006}, "isotropic_a_MHz": {"HSE06": 36.0, "DD-PBE0": 36.6, "r²SCAN": 36.3, "PBEsol": 38.0, "PBEsol on the mesh": 40.2}, "core's_part_of_a_in_HSE06_MHz": -0.32, "axial_b_MHz": {"HSE06": 1.25, "DD-PBE0": 1.2, "r²SCAN": 1.22, "PBEsol": 1.03, "PBEsol on the mesh": 1.26}, "principal_values_in_HSE06_MHz": [38.5, 34.8, 34.7], "axis_of_b_in_HSE06": "0.77 0.48 -0.41"}, {"nucleus": "¹³C", "count": 1, "place_Å": "4.64 -2.68 1.29", "from_the_nearest_atom_with_the_most_spin_Å": 3.1, "neighbours": "4 Si at 1.87 to 1.89 Å", "spin_on_each_atom": {"HSE06": 0.028, "DD-PBE0": 0.027, "r²SCAN": 0.028, "PBEsol": 0.025, "PBEsol on the mesh": 0.026}, "spin_in_its_sphere_in_HSE06": {"s": 0.004, "p": 0.005}, "isotropic_a_MHz": {"PBEsol": 29.3, "PBEsol on the mesh": 20.4}, "core's_part_of_a_in_HSE06_MHz": -0.22, "axial_b_MHz": {"HSE06": 1.5, "DD-PBE0": 1.42, "r²SCAN": 1.63, "PBEsol": 1.26, "PBEsol on the mesh": 1.58}, "principal_values_in_HSE06_MHz": [32.6, 28.3, 27.9], "axis_of_b_in_HSE06": "0.68 -0.39 -0.62"}, {"nucleus": "²⁹Si", "count": 2, "place_Å": "3.10 1.78 1.94", "from_the_nearest_atom_with_the_most_spin_Å": 3.15, "neighbours": "4 C at 1.87 to 1.90 Å", "spin_on_each_atom": {"HSE06": 0.018, "DD-PBE0": 0.019, "r²SCAN": 0.018, "PBEsol": 0.02, "PBEsol on the mesh": 0.018}, "spin_in_its_sphere_in_HSE06": {"s": 0.003, "p": 0.003, "d": 0.003}, "isotropic_a_MHz": {"HSE06": -27.6, "DD-PBE0": -28.7, "r²SCAN": -29.3, "PBEsol": -31.0, "PBEsol on the mesh": -25.0}, "axial_b_MHz": {"HSE06": -1.45, "DD-PBE0": -1.46, "r²SCAN": -1.65, "PBEsol": -1.39, "PBEsol on the mesh": -1.18}, "principal_values_in_HSE06_MHz": [-30.5, -26.4, -26.0], "axis_of_b_in_HSE06": "0.28 0.48 0.83"}, {"nucleus": "²⁹Si", "count": 2, "place_Å": "4.65 -0.91 1.94", "from_the_nearest_atom_with_the_most_spin_Å": 2.61, "neighbours": "4 C at 1.89 to 1.90 Å and 1 Si at 2.61 Å", "spin_on_each_atom": {"HSE06": 0.063, "DD-PBE0": 0.061, "r²SCAN": 0.061, "PBEsol": 0.055, "PBEsol on the mesh": 0.055}, "spin_in_its_sphere_in_HSE06": {"s": 0.002, "p": 0.003, "d": 0.017}, "isotropic_a_MHz": {"HSE06": -15.5, "DD-PBE0": -15.8, "r²SCAN": -12.3, "PBEsol": -17.5, "PBEsol on the mesh": -19.7}, "axial_b_MHz": {"HSE06": -1.77, "DD-PBE0": -1.79, "r²SCAN": -1.74, "PBEsol": -1.77, "PBEsol on the mesh": -1.63}, "principal_values_in_HSE06_MHz": [-19.0, -13.9, -13.5], "axis_of_b_in_HSE06": "0.59 0.69 -0.42"}], "agreement_between_methods": {"about": "Each is against HSE06. The overlap is 1 − Σ|s − s′|/Σ(|s| + |s′|) over all atoms, and is 1 where their spins are the same. The counts and the mean are over the shells above that have a principal value of 5 MHz or more in HSE06, and the mean is of the changes' sizes, in the principal value whose axis lies nearest to that of HSE06's largest.", "DD-PBE0": {"overlap_of_the_atoms'_spins": 0.97, "shells_with_the_same_sign_of_a": "7 of 7", "same_strongest_shell": true, "mean_change_in_the_largest_principal_value_percent": 3}, "r²SCAN": {"overlap_of_the_atoms'_spins": 0.98, "shells_with_the_same_sign_of_a": "7 of 7", "same_strongest_shell": true, "mean_change_in_the_largest_principal_value_percent": 7}, "PBEsol": {"overlap_of_the_atoms'_spins": 0.9, "shells_with_the_same_sign_of_a": "7 of 7", "same_strongest_shell": true, "mean_change_in_the_largest_principal_value_percent": 11}}, "host_crystal": {"space_group": "P6_3mc", "primitive_cell_Å": ["3.0779 0.0000 0.0000", "-1.5390 2.6655 0.0000", "0.0000 0.0000 10.0772"], "supercell_matrix": [[0, 4, 0], [2, -1, -1], [-5, -2, 0]], "nearest_image_Å": 12.3}, "run_times": ["a rough start in PBEsol or PBEsol+U, an HSE06 relaxation, and the couplings in HSE06 and then in the three other methods, and in PBEsol on a mesh, in VASP (160 atoms): 4,125 s on 16 vCPUs (AMD EPYC)."]}